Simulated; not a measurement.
{"formula": "Ni3PdSe8", "space_group": "C2/m", "property": "orbital make-up of the electronic states", "method": {"name": "r²SCAN+rVV10, with Löwdin's projections of the states", "program": "our DFT code", "known_error": "In our tests on 61 crystals, our DFT code and VASP agreed within 0.05 eV on a centre and 1 point on a share nine times in ten, but another choice of orbitals often changes a share by 10 to 60% of itself, and typically moves a centre by 0.1 eV, or by 0.3 for an early metal's d and 0.7 for a metal's p."}, "notes": ["Our DFT code projects the states on free atoms' orbitals, made orthogonal by Löwdin's method, and our own script averages over energy, so counts and shares are approximate.", "A shell's centre is the mean energy of the middle 80% of its filled states, over all its element's atoms, and its marks are the means around their 10% and 90% points. Its count includes its share of the bonds, so a formally empty shell has one too.", "Energies are from the Fermi level, and states are counted down to −12 eV, or −17 for Se 4p. A shell may have gaps between its marks, so its centre is a mean and needn't be a level. Weight in a distant band can pull a mark far out, and the centre too.", "Densities of states are of both spins, and are converged to about 5%, except beside narrow peaks and in dips. Those at the Fermi level are averaged over about 0.1 eV, so beside a steep edge they take in its tail.", "The rest of the states lies in shells that aren't named, such as most elements' outer s, or in no orbital, as between the atoms. Most metals' empty p shells aren't projected on, so their neighbours' counts and shares take in part of that weight.", "These states are calculated without spin–orbit coupling, which would split Se 4p."], "values": {"filled_shells": {"Ni 3d": {"electrons_per_atom": 8.6, "centre_eV": -2.95, "lower_mark_eV": -4.6, "upper_mark_eV": -1.8}, "Pd 4d": {"electrons_per_atom": 8.7, "centre_eV": -4.27, "lower_mark_eV": -5.9, "upper_mark_eV": -2.3}, "Se 4p": {"electrons_per_atom": 4.3, "centre_eV": -3.54, "lower_mark_eV": -5.9, "upper_mark_eV": -1.0}}, "states_at_the_fermi_level_per_eV_per_atom": 0.32, "mean_states_per_eV_per_atom_in_ranges_from_the_fermi_level": {"−1.5 to 0 eV": 0.44, "−0.3 to 0 eV": 0.26, "0 to 0.3 eV": 0.47, "0 to 1.5 eV": 0.75}, "shares_at_the_fermi_level_percent": {"Se 4p": 64, "Ni 3d": 28, "Pd 4d": 4, "the rest": 5}, "states_at_the_fermi_level_per_eV_per_atom_of_its_element": {"Ni 3d": 0.35, "Pd 4d": 0.14, "Se 4p": 0.3}}, "structure": {"cell": {"a": 12.271, "b": 7.11, "c": 6.733, "beta": 125.56}, "sites": [["Ni", "2a", 0, 0, 0], ["Ni", "4e", 0.25, 0.25, 0], ["Pd", "2b", 0, 0.5, 0], ["Se", "4i", 0.2384, 0, 0.2251], ["Se", "4i", 0.2523, 0, 0.7667], ["Se", "8j", 0.0125, 0.2401, 0.7673]], "relaxed_in": "r²SCAN+rVV10", "starting_structure": "a calculated one from the Alexandria database"}, "ground_state": {"method": "r²SCAN+rVV10", "program": "our DFT code", "energy_above_hull_meV_per_atom": 38, "magnetic_order": "none"}, "notes_on_the_results": {"notes": ["Within 1.5 eV of the Fermi level the density of states, per eV and atom and averaged over about 0.1 eV, is highest (1.06) at +1.20 eV. It stays above half of that from +0.23 to +1.48 eV. Within 1.5 eV of the Fermi level it is lowest (0.26) at −0.20 eV."]}, "run_times": {"this_property": ["Our DFT code, r²SCAN+rVV10 single point with density of states (12 atoms, 6×6×6 k-mesh, 12×12×12 k-mesh for the density of states): 51 s on 16 vCPUs (AMD EPYC)."]}}